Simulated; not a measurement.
{"formula": "Rb2SnSbH", "space_group": "P2_1/m", "property": "relaxed structure and formation energy", "method": {"name": "r²SCAN+rVV10", "program": "dft"}, "notes": ["A learned potential took the relaxation's first steps, and DFT finished it. No distortion of lower symmetry was looked for, except any that an order of spins or orbitals brings, so the crystal may be unstable against one.", "The values with spin–orbit coupling rest on a further run, with no atom moved. All the others leave it out.", "The hull is built from a list of measured and predicted phases of these elements, in the same method. Most of those were relaxed by a learned potential and then loosely by DFT, which in a few left the potential's cell as it was.", "The formation energy leaves out zero-point energy, which matters with so much hydrogen.", "A label such as Rb1 counts that element's sites, in the structure's order.", "Our list of phases has no other structure of this formula, so none was compared.", "Without spin–orbit coupling, a narrow gap in r²SCAN+rVV10 of a compound of Sb, Te, Hg or Tl can be too wide as well as too narrow."], "caution": "Some of these results are doubtful; see the notes after them.", "values": {"formation_energy_eV_per_atom": -0.423, "energy_above_hull_meV_per_atom": 0, "cohesive_energy_eV_per_atom": 2.47, "band_gap_eV": 0.66, "gap_is_direct": true, "least_direct_gap_eV": 0.66, "density_g_per_cm3": 3.99, "volume_Å3_per_atom": 34.34, "magnetic_order": "none", "formation_energy_with_spin_orbit_eV_per_atom": -0.423, "band_gap_with_spin_orbit_eV": 0.64, "least_direct_gap_with_spin_orbit_eV": 0.64, "dimensions_of_bonding": 3, "is_polar": false, "nearest_neighbours_Å": {"Sn–H": 1.84, "Rb–H": 2.79, "Sn–Sb": 2.91}, "neighbours": {"Rb1": "1 H at 3.04 Å, 4 Sn (1 at 3.69, 1 at 3.73 and 2 at 3.74 Å) and 2 Sb at 3.80 Å [1 more Sb at 4.30 Å]", "Rb2": "2 H at 2.79 Å (106° apart) and 4 Sb (2 at 3.72, 1 at 3.83 and 1 at 3.89 Å)", "Sn": "1 H at 1.84 Å, 2 Sb at 2.91 Å (Sb–Sn–Sb 100°) and 4 Rb (1 at 3.69, 1 at 3.73 and 2 at 3.74 Å)", "Sb": "2 Sn at 2.91 Å (100° apart) and 6 Rb at 3.72 to 3.89 Å [1 more Rb at 4.30 Å]", "H": "1 Sn at 1.84 Å and 3 Rb (2 at 2.79 and 1 at 3.04 Å)"}, "lowest_mixture_of_other_formulas": [{"formula": "Rb2SnSb", "space_group": "Pmc2_1", "share_of_atoms": 0.8, "formation_energy_eV_per_atom": -0.517, "structure_is_by_analogy": true}, {"formula": "H2", "space_group": "I4/mmm", "share_of_atoms": 0.2, "formation_energy_eV_per_atom": -0.004, "structure_is_from": "the Materials Project"}], "energy_above_that_mixture_meV_per_atom": -8}, "structure": {"cell": {"a": 7.091, "b": 4.464, "c": 11.079, "beta": 101.72}, "sites": [["Rb", "2e", 0.2029, 0.25, 0.4124], ["Rb", "2e", 0.7089, 0.25, 0.934], ["Sn", "2e", 0.6682, 0.25, 0.3122], ["Sb", "2e", 0.1593, 0.25, 0.7937], ["H", "2e", 0.4315, 0.25, 0.2075]], "relaxed_in": "r²SCAN+rVV10", "before_relaxation": {"source": "a calculated one from the Alexandria database", "space_group": "P2_1/m", "cell": {"a": 7.229, "b": 4.509, "c": 11.279, "beta": 102.34}, "sites": [["Rb", "2e", 0.2036, 0.25, 0.4102], ["Rb", "2e", 0.7096, 0.25, 0.933], ["Sn", "2e", 0.6706, 0.25, 0.3135], ["Sb", "2e", 0.1624, 0.25, 0.7946], ["H", "2e", 0.4314, 0.25, 0.2115]]}}, "notes_on_the_results": {"notes": ["With a gap as narrow as this crystal's, r²SCAN+rVV10 can put the wrong valley lowest, as it does in Ge.", "The formation energy is relative to bcc Rb, grey Sn, rhombohedral Sb and H₂ molecules.", "The relaxed crystal is itself among the listed phases, one from Alexandria.", "No moments survive from a start with parallel spins.", "The band gap is direct, at the zone-boundary point k = (0.5, 0, −0.5). Here k is in the reciprocal axes of the conventional cell."], "on_the_method": {"known_error": "On compounds with a large volume per atom in our tests, it missed measured formation enthalpies by 0.06 eV per atom and volumes by 1.7% on average. Its competing phases and elements may have used any of our builds. Put on one zero, their energies agreed within 0.13 meV per atom in nine of ten, but about one magnetic run in fifty ended in another state."}}, "run_times": {"relaxation_and_ground_state": ["The learned potential PET-MAD, first guess at the structure, which DFT may not use (10 atoms): 12 s on 4 vCPUs (Intel Xeon).", "r²SCAN+rVV10 single point, 2 runs (10 atoms, 36 k-points): 11 s and 15 s (spin-polarised) on 4 vCPUs (Intel Xeon).", "r²SCAN+rVV10 single point (10 atoms, 120 k-points): 15 s on 16 vCPUs (Intel Xeon).", "r²SCAN+rVV10 relaxation (10 atoms, 60 k-points, 10 steps): 13 s on 16 vCPUs (Intel Xeon).", "r²SCAN+rVV10 single point with band energies, 2 runs (10 atoms, 72 k-points): 5 s (bands at 18 k-points) and 10 s (bands at 126 k-points) on 16 vCPUs (Intel Xeon).", "r²SCAN+rVV10+SOC single point with band energies (10 atoms, 36 k-points, bands at 13 k-points): 9 s on 16 vCPUs (Intel Xeon).", "Together these used 16 vCPU-minutes."]}}